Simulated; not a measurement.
{"formula": "SrPtSb", "space_group": "P-6m2", "property": "surface energy and work function", "of": {"face": "(1 0 -1 1)", "terminations": ["Pt, with Sr at 0.49 Å beneath it as cut", "Sb, with Sr at 0.49 Å beneath it as cut"]}, "method": {"name": "r²SCAN+rVV10 on a slab", "program": "dft", "known_error": "In our r²SCAN tests, work functions were 0.2 eV too low on average and up to 0.7 (37 faces of 16 crystals), and five elements' mean surface energies within 21% of measurement; compounds' are untested."}, "notes": ["The surface stress is rough: in our test on one face of a metal, it went from 0.8 to 1.9 N/m with the mesh and the thickness.", "The cut breaks 11.1 Sr–Pt (3.45 Å), 11.1 Sr–Sb (3.45 Å) and 3.7 Pt–Sb (2.61 Å) bonds per nm², for the two new faces together.", "The slab's two sides differ, so its energy and stress are their means, and any pair of numbers is in the order of the terminations.", "The slab is bare and stoichiometric. A learned potential (PET-OMat) chose its cut and starting positions, from which r²SCAN+rVV10 relaxed it, with its middle held. A reconstruction may have been missed, and no other thickness was tried.", "The values leave out spin–orbit coupling.", "The remaining notes are on the crystal's structure and ground state.", "A real form can lie above another if it is made at high pressure or temperature. DFT can also misrank two forms, as r²SCAN puts rutile above anatase, and hcp Co above bcc."], "values": {"mean_surface_energy_J_per_m2": 0.91, "work_function_eV": [3.88, 4.1], "mean_tensile_surface_stress_averaged_over_directions_N_per_m": 0.4, "outer_atoms_move_out_from_slab_middle_A": [{"Pt": -0.4}, {"Sb": 0.04}]}, "structure": {"cell": {"a": 4.514, "c": 4.512}, "sites": [["Sr", "1a", 0, 0, 0], ["Pt", "1d", "1/3", "2/3", 0.5], ["Sb", "1f", "2/3", "1/3", 0.5]], "relaxed_in": "r²SCAN+rVV10", "starting_structure": "a calculated one from the Materials Project", "slab": {"atoms": 15, "thickness_A": 14.8, "surface_cell": {"a": 4.51, "b": 6.38, "gamma": 69.3}}}, "ground_state": {"method": "r²SCAN+rVV10", "program": "dft", "energy_above_hull_meV_per_atom": 6, "magnetic_order": "none"}, "notes_on_the_results": {"notes": ["The remaining notes are on the crystal's structure and ground state.", "The crystal lies 6 meV per atom above another structure of this formula, one from Alexandria in space group I4_1md."]}, "run_times": {"this_property": ["The learned potential PET-OMat, first guess at the structure, which DFT may not use (3 atoms): 14 s on 4 vCPUs (Intel Xeon).", "The learned potential PET-OMat, screening and relaxations of candidate slabs, 3 runs (at most 112 atoms): from 22 s (1 face) to 1.8 min (12 faces) on 16 vCPUs (Intel Xeon), summing to 2.7 min.", "r²SCAN+rVV10 relaxation in a fixed cell, 5 runs (cell with vacuum): from 15 s (9 atoms, 64 k-points, 5 steps) to 55 s (18 atoms, 40 k-points, 6 steps) on 16 vCPUs (AMD EPYC), summing to 3.4 min.", "r²SCAN+rVV10 single point, 5 runs: from 20 s (6 atoms, 1,260 k-points) to 52 s (24 atoms, 72 k-points, cell with vacuum) on 16 vCPUs (AMD EPYC), summing to 3.4 min.", "r²SCAN+rVV10 single point, 4 runs: from 12 s (3 atoms, 2,160 k-points) to 78 s (3 atoms, 3,168 k-points) on 4 vCPUs (AMD EPYC), summing to 2.9 min.", "Together these used 2.7 vCPU-hours.", "These runs were for 5 cuts of its faces together."]}}